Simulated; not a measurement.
{"formula": "Rh2GeSb", "space_group": "Pmc2_1", "property": "Mössbauer parameters", "of": {"nucleus": "121Sb"}, "method": {"name": "r²SCAN", "program": "dft", "known_error": "In our tests its isomer shifts missed 16 measured ones by 0.5 mm/s on average, and its quadrupole couplings missed 83 measured ones of various elements, three of them Sb's, by 10% in the median."}, "notes": ["The parameters are for atoms at rest. Velocities are for the γ ray of 37.13 keV. The coupling is eQVzz, for the ground level's tabulated quadrupole moment Q of −543 mb (Stone, IAEA, INDC(NDS)-0833, 2021).", "The isomer shift is against InSb, from the density at the nucleus by a straight line that is fitted to the measured shifts of 16 sites. In our tests that line put InSb itself at +0.47 mm/s, and not at zero. How well it ranks similar crystals hasn't been tested.", "Spin–orbit coupling is left out, which can move the gradients at and beside Sb. In our tests it moved some heavy elements' by next to nothing, and Bi's in Bi₂Se₃ by over half."], "structure": {"cell": {"a": 3.705, "b": 6.448, "c": 5.701}, "sites": [["Rh", "2a", 0, 0.0697, 0], ["Rh", "2b", 0.5, 0.4627, 0.0103], ["Ge", "2a", 0, 0.3474, 0.7163], ["Sb", "2b", 0.5, 0.1655, 0.3215]], "relaxed_in": "r²SCAN", "starting_structure": "a calculated one from the Open Quantum Materials Database"}, "values": {"sites": {"Sb": {"isomer_shift_mm_per_s": 1.54, "quadrupole_coupling_mm_per_s": 4.72, "Vzz_1e21_V_per_m2": -10.8, "asymmetry": 0.77, "Vzz_axis": "at 46° to its shortest bond (to Rh)"}}}, "ground_state": {"method": "r²SCAN", "program": "dft", "energy_above_hull_meV_per_atom": 15, "magnetic_order": "none"}, "notes_on_the_results": {"notes": ["By Löwdin's projections, Sb's valence shell holds 1.54 s and 3.19 p electrons, of which the p orbital along the axis of Vzz holds 1.12 electrons, and the two across it 1.03 each on average. These counts move charge from anions to cations, so they compare only between sites with like neighbours, and to about 0.03 electron. In our tests an imbalance of under 0.2 electron followed the gradient poorly. In a few test crystals an s electron was worth about −19 mm/s of shift, and a p electron +1.", "The remaining notes are on the crystal's structure and ground state.", "The crystal lies 15 meV per atom above another structure of this formula, one built by analogy with a form of Rh₂GeP, in space group P2_1/c."]}, "run_times": {"this_property": ["r²SCAN single point with electric field gradients, 2 runs (8 atoms): 23 s (1,344 k-points) and 39 s (2,880 k-points) on 16 vCPUs (AMD EPYC).", "r²SCAN single point (8 atoms, 660 k-points): 57 s on 4 vCPUs (AMD EPYC).", "Together these used 20 vCPU-minutes."]}}